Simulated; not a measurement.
{"formula": "ZrCuSn2", "space_group": "P4/nmm", "property": "relaxed structure and formation energy", "method": {"name": "r²SCAN", "program": "dft", "known_error": "On alloys and other crystals with few anions or none in our tests, it missed measured formation enthalpies by 0.05 eV per atom and volumes by 1.5% on average."}, "notes": ["A learned potential took the relaxation's first steps, and DFT finished it. No distortion of lower symmetry was looked for, except any that an order of spins or orbitals brings, so the crystal may be unstable against one.", "The values with spin–orbit coupling rest on a further run, with no atom moved. All the others leave it out.", "The hull is built from a list of measured and predicted phases of these elements, in the same method. Most of those were relaxed by a learned potential and then loosely by DFT, which in a few left the potential's cell as it was.", "In our tests the cohesive energies of 22 transition metals missed by 0.4 eV per atom on average, and a compound carries its elements' errors in proportion.", "The states at the Fermi level are averaged over about 0.1 eV.", "A label such as Sn1 counts that element's sites, in the structure's order.", "The formation energy is relative to ω-Zr (lower in r²SCAN than its usual form), fcc Cu and grey Sn.", "Our list of phases has no other structure of this formula, so none was compared.", "r²SCAN puts grey tin, the reference for Sn, about 0.1 eV per atom too far below white tin, the metal (against the real difference in Mehl et al., arXiv:2010.07168). So a metal's formation energy can be about 0.1 eV too high for each Sn atom, as our fit to measured intermetallics also finds, with a wide scatter. That changes its energy above the hull only where elemental Sn is a competing phase."], "structure": {"origin_choice": 2, "cell": {"a": 4.162, "c": 9.271}, "sites": [["Zr", "2c", 0.25, 0.25, 0.2489], ["Cu", "2a", 0.75, 0.25, 0], ["Sn", "2b", 0.75, 0.25, 0.5], ["Sn", "2c", 0.25, 0.25, 0.8289]], "relaxed_in": "r²SCAN", "before_relaxation": {"source": "a calculated one from the Materials Cloud three-dimensional crystals database, as copied in the data set Massive Atomic Diversity", "space_group": "P4/nmm", "origin_choice": 2, "cell": {"a": 4.128, "c": 9.157}, "sites": [["Zr", "2c", 0.25, 0.25, 0.2482], ["Cu", "2a", 0.75, 0.25, 0], ["Sn", "2b", 0.75, 0.25, 0.5], ["Sn", "2c", 0.25, 0.25, 0.8255]]}}, "values": {"formation_energy_eV_per_atom": -0.332, "energy_above_hull_meV_per_atom": 0, "cohesive_energy_eV_per_atom": 4.36, "band_gap_eV": 0.0, "states_at_fermi_level_per_eV_per_atom": 0.49, "unenhanced_sommerfeld_coefficient_mJ_per_K2_per_mol_of_atoms": 1.15, "density_g_per_cm3": 8.11, "volume_Å3_per_atom": 20.07, "magnetic_order": "none", "formation_energy_with_spin_orbit_eV_per_atom": -0.332, "band_gap_with_spin_orbit_eV": 0.0, "states_at_fermi_level_with_spin_orbit_per_eV_per_atom": 0.49, "dimensions_of_bonding": 3, "is_polar": false, "nearest_neighbours_Å": {"Cu–Sn": 2.62, "Sn–Sn": 2.94, "Zr–Sn": 3.03}, "neighbours": {"Zr": "8 Sn (4 at 3.03 and 4 at 3.12 Å) and 4 Cu at 3.11 Å [distorted cuboctahedron]", "Cu": "4 Sn at 2.62 Å, 4 Cu at 2.94 Å and 4 Zr at 3.11 Å [distorted cuboctahedron]", "Sn1": "4 Sn at 2.94 Å and 4 Zr at 3.12 Å", "Sn2": "4 Cu at 2.62 Å and 4 Zr at 3.03 Å"}, "lowest_mixture_of_other_formulas": [{"formula": "Zr2CuSn4", "space_group": "Cmcm", "share_of_atoms": 0.875, "formation_energy_eV_per_atom": -0.374, "structure_is_by_analogy": true}, {"formula": "Cu", "share_of_atoms": 0.125}], "energy_above_that_mixture_meV_per_atom": -4}, "notes_on_the_results": {"notes": ["The relaxed crystal is itself among the listed phases, one built by analogy with a form of ZrCuGe₂.", "No lower state came from starting with parallel or opposed spins."]}, "run_times": {"relaxation_and_ground_state": ["r²SCAN single point, 10 runs: from 4 s (8 atoms, 196 k-points, light settings) to 78 s (16 atoms, 98 k-points, spin-polarised, light settings) on 4 vCPUs (AMD EPYC), summing to 3.8 min.", "r²SCAN single point, 2 runs (16 atoms, 108 k-points, spin-polarised, light settings): 23 to 26 s each on 16 vCPUs.", "r²SCAN relaxation (8 atoms, 256 k-points, 5 steps): 23 s on 4 vCPUs (AMD EPYC).", "r²SCAN single point with band energies (8 atoms, 294 k-points, bands at 144 k-points): 20 s on 4 vCPUs (AMD EPYC).", "r²SCAN single point with density of states (8 atoms, 128 k-points, 1,024-point k-mesh for the density of states): 9 s on 4 vCPUs (AMD EPYC).", "r²SCAN+SOC single point with density of states (8 atoms, 128 k-points, 1,024-point k-mesh for the density of states): 37 s on 16 vCPUs (AMD EPYC).", "Together these used 41 vCPU-minutes."]}}